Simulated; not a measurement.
{"formula": "La2In3Al", "space_group": "Fmmm", "property": "plasma frequency and Fermi velocity", "method": {"name": "r²SCAN", "program": "The DFT code and BoltzTraP2 26.3.1", "known_error": "In our tests on 28 metals, its plasma frequencies missed the measured ones by 13% in the median and were mostly too high, most of all in the magnets Fe and FeSn, at 1.7 and 2.6 times the measured."}, "notes": ["BoltzTraP2 interpolated the bands from 2032 irreducible k-points. The sums over the Fermi surface are at 300 K, without spin–orbit coupling. The plasma frequency is Drude's, unscreened. All electrons are taken to have one mean free path λ, which isn't calculated. Correlations that make electrons heavier are left out."], "values": {"plasma_frequency_eV": 3.66, "rms_fermi_velocity_1e5_m_per_s": 5.34, "resistivity_times_mean_free_path_1e-16_ohm_m2": 20.8, "lowest_plasma_frequency_eV": 3.29, "highest_plasma_frequency_eV": 4.19, "resistivity_times_mean_free_path_along_best_axis_1e-16_ohm_m2": 15.6, "resistivity_times_mean_free_path_along_worst_axis_1e-16_ohm_m2": 25.8}, "structure": {"cell": {"a": 8.066, "b": 9.707, "c": 16.814}, "sites": [["La", "8f", 0.25, 0.25, 0.25], ["La", "8g", 0.2474, 0, 0], ["In", "8i", 0, 0, 0.1703], ["In", "16m", 0, 0.2439, 0.4149], ["Al", "8i", 0, 0, 0.3335]], "relaxed_in": "r²SCAN", "starting_structure": "a calculated one from the Alexandria database"}, "ground_state": {"method": "r²SCAN", "program": "dft", "energy_above_hull_meV_per_atom": 27, "magnetic_order": "none"}, "notes_on_the_results": {"notes": ["The plasma frequency is 4.19 eV along a, 3.43 along b and 3.29 along c, with a root mean square of 3.66. On their own k-mesh, these sums have 0.49 states per eV and atom at the Fermi level.", "The resistivity times λ is 15.6 × 10⁻¹⁶ Ω m² along a, 24.0 along b and 25.8 along c, with a harmonic mean of 20.8.", "The remaining notes are on the crystal's structure and ground state.", "Started from a learned potential's guess instead, DFT relaxes the crystal into another form, with space group Fmmm and 28.59 Å³ per atom, which is 7 meV per atom lower, and which the energy above the hull doesn't count."]}, "run_times": {"this_property": ["r²SCAN single point with band energies, 9 runs (12 atoms, 189 k-points): from 13 s (bands at 54 k-points) to 1.9 min (bands at 2,032 k-points) on 16 vCPUs (AMD EPYC), summing to 6.6 min.", "BoltzTraP2, band interpolation and Boltzmann transport, 5 runs (12 atoms): from 3 s (7 bands, 54 irreducible k-points) to 26 s (8 bands, 2,032 irreducible k-points) on 4 vCPUs (AMD EPYC), summing to 44 s.", "Together these used 1.8 vCPU-hours."]}}